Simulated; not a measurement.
{"formula": "Ti8Al4CO3", "space_group": "P-3m1", "property": "surface energy and work function", "of": {"face": "(1 0 -1 1)", "terminations": ["Ti, with Al at 0.21 Å, Ti at 0.86 Å, C at 0.96 Å, Ti at 1.26 Å, Al at 1.48 Å, O at 1.59 Å and Ti at 1.91 Å beneath it as cut", "Al, with Ti at 0.65 Å, Ti at 1.05 Å, Al at 1.27 Å, O at 1.38 Å and Ti at 1.92 Å beneath it as cut"]}, "method": {"name": "r²SCAN on a slab", "program": "dft", "known_error": "In our r²SCAN tests, work functions were 0.2 eV too low on average and up to 0.7 (37 faces of 16 crystals), and five elements' mean surface energies within 21% of measurement; compounds' are untested."}, "notes": ["The surface stress is rough: in our test on one face of a metal, it went from 0.8 to 1.9 N/m with the mesh and the thickness.", "The cut isn't flat, but goes round some atoms.", "The cut breaks 29.1 Ti–Ti (2.91 to 3.09 Å), 10.9 Ti–Al (2.77 to 2.87 Å), 9.7 Al–Al (2.95 Å), 7.3 Ti–O (2.13 to 2.14 Å) and 2.4 Ti–C (2.07 Å) bonds per nm², for the two new faces together.", "The slab's two sides differ, so its energy and stress are their means, and any pair of numbers is in the order of the terminations.", "The slab is bare and stoichiometric. A learned potential (PET-OMat) chose its cut and starting positions, from which r²SCAN relaxed it, with its middle held. A reconstruction may have been missed, and no other thickness was tried."], "values": {"mean_surface_energy_J_per_m2": 1.76, "work_function_eV": [3.46, 3.69], "mean_tensile_surface_stress_averaged_over_directions_N_per_m": 1.4, "outer_atoms_move_out_from_slab_middle_A": [{"Ti": -0.08}, {"Al": -0.32}]}, "structure": {"cell": {"a": 2.949, "c": 27.817}, "sites": [["Ti", "2d", "1/3", "2/3", 0.0424], ["Ti", "2d", "1/3", "2/3", 0.2039], ["Ti", "2d", "1/3", "2/3", 0.5464], ["Ti", "2d", "1/3", "2/3", 0.7039], ["Al", "2d", "1/3", "2/3", 0.3749], ["Al", "2d", "1/3", "2/3", 0.8747], ["C", "1a", 0, 0, 0], ["O", "1b", 0, 0, 0.5], ["O", "2c", 0, 0, 0.2499]], "relaxed_in": "r²SCAN", "starting_structure": "a calculated one, made by putting other elements into a structure from the Materials Project or the Crystallography Open Database and relaxing it with the learned potential PET-OMat", "slab": {"atoms": 80, "thickness_A": 12.7, "surface_cell": {"a": 2.95, "b": 27.97, "gamma": 87.0}}}, "ground_state": {"method": "r²SCAN", "program": "dft", "energy_above_hull_meV_per_atom": 73, "magnetic_order": "none"}, "run_times": {"this_property": ["The learned potential PET-OMat, first guess at the structure, which DFT may not use (16 atoms): 14 s on 4 vCPUs (Intel Xeon).", "The learned potential PET-OMat, screening and relaxations of candidate slabs, 3 runs (at most 112 atoms): from 44 s (1 face) to 4.1 min (16 faces) on 16 vCPUs (AMD EPYC), summing to 5.7 min.", "r²SCAN relaxation in a fixed cell, 4 runs (cell with vacuum, 5 steps): from 23 s (16 atoms, 169 k-points) to 2.7 min (80 atoms, 26 k-points) on 16 vCPUs, summing to 4.5 min.", "r²SCAN single point, 8 runs: from 10 s (16 atoms, 1,083 k-points) to 5.1 min (80 atoms, 38 k-points, cell with vacuum) on 16 vCPUs, summing to 13 min.", "Together these used 6.3 vCPU-hours.", "These runs were for 4 cuts of its faces together."]}}